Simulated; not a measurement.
{"formula": "LuAl3C3", "space_group": "P6_3/mmc", "property": "refractive index and optical absorption", "method": {"name": "r²SCAN by independent particles, moved to HSE06's gap, without excitons, local fields, phonons or spin–orbit coupling", "program": "dft", "known_error": "In our tests on 54 crystals with direct gaps over 1.2 eV, it missed the refractive index measured below the gap by 3% on average, while Abbe numbers were about a quarter too high, and absorption near the edge was often only half the measured."}, "caution": "Some of these results are doubtful; see the notes after them.", "structure": {"cell": {"a": 3.388, "c": 17.041}, "sites": [["Lu", "2a", 0, 0, 0], ["Al", "2c", "1/3", "2/3", 0.25], ["Al", "4f", "1/3", "2/3", 0.6323], ["C", "2d", "1/3", "2/3", 0.75], ["C", "4f", "1/3", "2/3", 0.0906]], "relaxed_in": "r²SCAN", "starting_structure": "a calculated one from the Materials Project"}, "values": {"refractive_index_at_long_wavelengths": 2.99, "electronic_permittivity": 8.93, "refractive_index_at_589_nm": 3.59, "refractive_index_at_589_nm_by_polarisation": {"across c": 3.62, "along c": 3.52}, "birefringence_at_long_wavelengths": 0.116, "birefringence_at_589_nm": 0.101, "abbe_number": null, "onset_of_direct_absorption_at_1_per_μm_eV": 2.01, "onset_above_band_gap_eV": 1.31, "onset_of_direct_absorption_at_10_per_μm_eV": 2.35, "direct_absorption_at_589_nm_per_μm": 3.8, "efficiency_of_an_ideal_solar_cell_0.5_μm_thick_by_direct_absorption_percent": 5.1}, "ground_state": {"method": "r²SCAN", "program": "dft", "energy_above_hull_meV_per_atom": 0, "magnetic_order": "none"}, "notes_on_the_results": {"notes": ["Every transition is moved up by 0.53 eV, which makes the least direct gap 2.01 eV, as in HSE06. The band gap in HSE06 is 0.70 eV, and without phonons nothing is absorbed between the two.", "The transition across r²SCAN's least direct gap, at M, is allowed: its Kane energy 2|p|²/m is 1.44 eV, as a mean over polarisations (2.2 across c and 0.00 along c).", "Some polarisation reaches 1 per μm at 2.01 eV, and at 2.32 eV all of them do, a spread of 0.31 eV. By axis, it is first reached at 2.01 eV across c and 2.32 eV along c.", "Up to 9 eV, the mean ε₂, smoothed, has peaks of 8.7 at 4.9 eV and 12 at 7.2 eV.", "Light of 589 nm lies above the direct gap, so the index there is the real part of a complex one, which we haven't tested and which can change fast with the wavelength. The mean index rises by 0.2055 from 656 to 486 nm, for an Abbe number of 12.6, which doesn't count, since the crystal absorbs at or near those wavelengths.", "Sunlight (AM1.5G) offers 60.6 mA/cm² above the band gap of 0.70 eV, of which a film 500 nm thick on a mirror, with no reflection at its front, absorbs 14.1 by direct transitions. With only the radiative loss of a perfect absorber with that gap, a film's efficiency would be 5.1%. With so indirect a gap a real film also absorbs with a phonon's help, as silicon does, and could be far more efficient.", "The onsets share the error of HSE06's gap. In our tests on 27 semiconductors to which it gave under 1 eV, HSE06 missed the measured gap by 0.2 eV on average.", "The remaining notes are on the crystal's structure and ground state.", "In r²SCAN, a gap as narrow as this crystal's is often half the real one, or less."]}, "run_times": {"this_property": ["HSE06 single point (14 atoms, 128 k-points): 16 s on 16 vCPUs (AMD EPYC).", "r²SCAN single point with independent-particle optics, 2 runs (14 atoms, 242 k-points): 16 s (1 k-point for the optics, 28 empty bands) and 3.7 min (49 empty bands) on 4 vCPUs (AMD EPYC).", "Together these used 20 vCPU-minutes."]}}